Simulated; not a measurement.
{"formula": "Pd12Ga3Sb", "space_group": "P4/mmm", "property": "electric field gradients and quadrupole couplings", "method": {"name": "r²SCAN", "program": "our DFT code", "known_error": "In our tests on 74 crystals, 83 quadrupole couplings of various elements lay typically 10% from the measured ones, and within 25% four times in five, though small ones can be far off."}, "notes": ["The gradients are for atoms at rest. Vzz is the tensor's principal value of largest size. A coupling is the size of eQVzz/h, for the isotope's tabulated quadrupole moment Q (Stone, IAEA, INDC(NDS)-0833, 2021). A site's number counts its element's sites in the structure's order.", "Spin–orbit coupling is left out, which can move the gradients at and beside Sb. In our tests it moved some heavy elements' by next to nothing, and Bi's in Bi₂Se₃ by over half."], "caution": "Some of these results are doubtful; see the notes after them.", "values": {"sites": {"Pd1": {"Vzz_1e21_V_per_m2": -4.24, "asymmetry": 0.0, "isotope": "105Pd", "quadrupole_coupling_size_MHz": 67.7, "highest_NQR_line_MHz": 20.3}, "Pd2": {"Vzz_1e21_V_per_m2": -9.34, "asymmetry": 0.0, "isotope": "105Pd", "quadrupole_coupling_size_MHz": 149, "highest_NQR_line_MHz": 44.7}, "Pd3": {"Vzz_1e21_V_per_m2": -5.26, "asymmetry": 0.0, "isotope": "105Pd", "quadrupole_coupling_size_MHz": 84.0, "highest_NQR_line_MHz": 25.2}, "Pd4": {"Vzz_1e21_V_per_m2": -4.79, "asymmetry": 0.17, "isotope": "105Pd", "quadrupole_coupling_size_MHz": 76.5, "highest_NQR_line_MHz": 22.8}, "Pd5": {"Vzz_1e21_V_per_m2": -7.39, "asymmetry": 0.03, "isotope": "105Pd", "quadrupole_coupling_size_MHz": 118, "highest_NQR_line_MHz": 35.4}, "Ga1": {"Vzz_1e21_V_per_m2": -0.1, "asymmetry": 0.0, "isotope": "69Ga", "quadrupole_coupling_size_MHz": 0.419, "highest_NQR_line_MHz": 0.21}, "Ga2": {"Vzz_1e21_V_per_m2": 0.02}, "Sb": {"Vzz_1e21_V_per_m2": 2.65, "asymmetry": 0.0, "Vzz_axis": "along c", "isotope": "121Sb", "quadrupole_coupling_size_MHz": 34.8, "highest_NQR_line_MHz": 10.4}}}, "structure": {"cell": {"a": 3.931, "c": 15.576}, "sites": [["Pd", "1a", 0, 0, 0], ["Pd", "1b", 0, 0, 0.5], ["Pd", "2g", 0, 0, 0.246], ["Pd", "4i", 0, 0.5, 0.1224], ["Pd", "4i", 0, 0.5, 0.3685], ["Ga", "1c", 0.5, 0.5, 0], ["Ga", "2h", 0.5, 0.5, 0.2419], ["Sb", "1d", 0.5, 0.5, 0.5]], "relaxed_in": "r²SCAN", "starting_structure": "a calculated one from the Alexandria database"}, "ground_state": {"method": "r²SCAN", "program": "our DFT code", "energy_above_hull_meV_per_atom": 50, "magnetic_order": "none"}, "notes_on_the_results": {"notes": ["By Löwdin's projections, Sb's p orbital along the axis of Vzz holds 1.00 electrons, and the two across it 1.03 each on average. These counts move charge from anions to cations, so they compare only between sites with like neighbours, and to about 0.03 electron. In our tests an imbalance of under 0.2 electron followed the gradient poorly.", "The gradient at Pd1, Pd2, Pd3, Pd4 and Pd5 is what is left of large parts that cancel. In our repeats of gradients over 0.3 × 10²¹ V/m² that passed our other checks, our DFT code's and VASP's sizes differed by over a quarter at 3 of 36 sites of Pd and 12 of 55 of Pt.", "At Pd1, Pd2, Pd3, Pd4, Pd5, Ga1 and Ga2, a coarser mesh of k-points may change the gradient by up to a quarter, or by 0.04 × 10²¹ V/m² where it is small.", "At Ga2 the asymmetry comes out as 0.00, and 69Ga's coupling and highest NQR line as 0.09 and 0.045 MHz. Only Vzz is given as a value, and it shows only that the gradient is near zero, since in a metal so small a one may be mostly the k-mesh's noise."]}, "run_times": {"this_property": ["Our DFT code, r²SCAN single point with electric field gradients (16 atoms, 768 k-points): 10 s on 16 vCPUs (AMD EPYC).", "Our DFT code, r²SCAN single point with electric field gradients (16 atoms, 392 k-points): 35 s on 4 vCPUs (AMD EPYC).", "Our DFT code, r²SCAN single point (16 atoms, 864 k-points): 22 s on 16 vCPUs (AMD EPYC).", "Together these used 11 vCPU-minutes."]}}